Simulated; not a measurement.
{"material": "amorphous SiO₂/largely crystalline HfO₂ with an oxide layer of In", "family": "dipole layers between amorphous silica and largely crystalline hafnia", "design": {"dopant": "In", "codopant": null, "share": 50}, "added_cations_1e14_per_cm2": {"In": 7.26}, "method": "Learned potentials made this structure. NEP89 quenched the two films, and PET-MAD relaxed them, and then, with every mass set to 25 u, melted the middle of the stack at 5000 K, held it at 3200 K for 4.5 ps, cooled it to 1400 K in 9 ps and then to 100 K, and relaxed it. r²SCAN at 500 eV (PAW, Γ point, dipole correction) then relaxed it for up to 12 steps, towards 0.12 eV/Å. Atoms tagged 0 stayed where the potentials put them, and those tagged 2 moved as one body. The undoped stacks' and crystalline oxides' values were calculated beforehand in the DFT code, with the same PAW files. A threshold shift is the vacuum step of a blank, which is the same stack with a layer of HfO₂, less this stack's.", "check_against_measurements": "This method missed its check: for six elements, differences between mean shifts were 0.32 V off, where 0.25 was allowed and predicting no change gives 0.44. That supports a large change's direction, and not its size. The other quantities are unchecked. No measured shift was compared for In.", "limits": "There is no silicon channel, gate metal or fixed charge, and the layer was put at the interface by hand. The potentials have no explicit long-range electrostatics. PET-MAD's energies favour large dipoles more than r²SCAN's do, so it probably exaggerates differences between layers. The slab's free faces can set its gap. The melt's height is fixed by an assumed volume for each oxide, which the added thickness mostly repeats.", "note": "This is one small glass. Its step scatters from glass to glass by 0.6 to 1.2 V, depending on the layer, so only the mean of many is a prediction. A state's shares are as the DFT code divides it among the atoms, and another division would give other shares.", "zero_of_the_shifts": "The blank only adds HfO₂ to HfO₂, which should shift nothing, yet its vacuum step lies 0.26 ± 0.05 V from that of the stack with no layer, for an unknown cause. So the zero of these shifts is unsure by about that much, and those from the blank were mostly more negative than the measured ones. This layer's mean shift is negative from the blank and positive from the stack with no layer, so the calculation doesn't show which way it moves a threshold.", "threshold_shift_of_all_cells_V": {"mean": -0.026, "standard_error": 0.066, "cells": 124, "mean_from_the_stack_with_no_layer": 0.25}, "r2SCAN": {"vacuum_step_hafnia_less_silica_eV": -1.573, "slab_gap_eV": 2.957, "highest_filled_state_shares": {"Si": 0.0, "O": 0.94, "Hf": 0.02, "In": 0.03}, "lowest_empty_state_shares": {"Si": 0.03, "O": 0.55, "Hf": 0.02, "In": 0.39}, "threshold_shift_V": -0.449, "largest_force_left_eV_per_angstrom": 0.253, "dopants": {"In": {"effective_coordination_number": 4.52, "oxygen_bond_angstrom": 2.11, "share_of_its_oxygens_on_Si": 0.43, "share_of_its_oxygens_on_Hf": 0.57}}, "Si_O_Si_bridges": 42, "oxygens_on_one_Si": 12, "O_O_bonds": 0}, "structure_from_the_learned_potentials": {"cell_angstrom": [10.5, 10.5, 29.0], "elements": "Si O O Si O O Si O O O O O O O O O O O Si Si O Si O O O O Si Si O O Si O O Si Si O Si O Si Si O O O O Si Si O O O O O O O Si Si O O O Si Si Si O O Si O O O Si O O O Si O Hf Hf O Hf O O O Hf O O Hf O O O O O O Hf Hf Hf O O O O Hf O Hf Hf O O Hf Hf O O Hf O Hf Hf O Hf O Hf O Hf O O O O O Hf O O Hf O O O Hf O O O O O O O O O O O Hf O Hf O O In O O In O In In O O O In O In O In O In O", "tags": "11011001011100100110111101100100010001010000011110010010001101101000101011122212211221222112121122221112122112222112111122112212112121122122111211111111111111111111", "positions_angstrom": [[4.993, 9.356, 11.0], [3.47, 6.654, 9.809], [6.627, 9.704, 5.393], [10.066, 1.155, 11.095], [7.011, 6.367, 12.078], [6.718, 4.893, 7.587], [4.509, 2.993, 8.3], [5.873, 2.953, 9.171], [7.6, 8.615, 7.685], [1.667, 3.785, 13.367], [3.985, 5.717, 12.429], [8.0, 6.983, 9.663], [5.556, 5.339, 5.25], [1.045, 4.351, 5.911], [3.955, 9.889, 9.902], [8.348, 3.036, 8.25], [1.243, 9.675, 5.524], [7.658, 4.568, 10.217], [0.449, 6.365, 10.872], [0.204, 8.68, 6.3], [4.24, 8.115, 11.799], [5.9, 10.498, 13.65], [2.798, 1.358, 13.194], [0.259, 7.732, 10.062], [4.457, 6.346, 7.369], [7.875, 5.65, 17.756], [3.31, 6.74, 11.421], [7.862, 9.688, 6.47], [9.864, 2.401, 6.213], [0.727, 5.001, 10.049], [4.021, 10.445, 8.41], [7.293, 3.114, 5.802], [2.915, 6.08, 5.277], [0.874, 3.386, 9.858], [3.371, 5.82, 8.432], [4.822, 3.277, 6.721], [7.117, 3.914, 8.831], [0.421, 10.49, 10.284], [1.555, 5.878, 6.166], [8.002, 5.988, 10.938], [3.652, 4.265, 8.85], [3.831, 10.454, 5.289], [1.917, 5.953, 7.747], [3.85, 1.557, 8.499], [6.113, 4.17, 6.248], [1.794, 2.425, 12.538], [8.804, 9.46, 9.702], [9.532, 6.055, 11.675], [5.322, 10.456, 12.126], [1.891, 1.73, 6.142], [5.171, 9.845, 7.428], [2.002, 2.801, 10.906], [8.015, 0.734, 6.958], [0.844, 2.901, 6.647], [1.296, 7.649, 15.587], [9.223, 9.119, 5.792], [2.683, 10.059, 7.574], [0.941, 3.118, 8.26], [10.376, 9.174, 9.46], [7.592, 8.493, 9.291], [2.395, 0.167, 6.087], [1.729, 6.742, 11.788], [5.615, 7.435, 16.503], [8.362, 2.306, 6.779], [8.574, 0.926, 11.643], [4.749, 7.971, 5.37], [0.517, 7.113, 5.909], [4.431, 6.442, 5.755], [6.28, 8.88, 10.152], [0.293, 8.938, 7.907], [10.045, 2.558, 10.271], [5.069, 9.499, 5.829], [2.646, 7.353, 16.447], [6.308, 2.112, 19.596], [8.802, 0.29, 18.069], [3.703, 9.078, 21.931], [4.821, 7.33, 22.22], [6.186, 0.327, 23.692], [2.918, 5.844, 18.775], [3.702, 5.584, 21.931], [4.818, 0.329, 22.217], [10.144, 1.935, 18.011], [7.551, 3.838, 19.838], [7.484, 9.072, 23.32], [3.703, 2.081, 21.929], [0.205, 7.289, 19.885], [8.954, 5.576, 21.932], [6.23, 2.073, 21.733], [8.628, 0.323, 23.742], [4.891, 2.014, 17.998], [9.375, 7.251, 18.181], [2.236, 9.077, 23.324], [1.197, 5.334, 19.596], [3.379, 3.831, 23.743], [6.376, 3.621, 15.89], [5.28, 5.42, 17.936], [8.628, 3.821, 23.741], [4.818, 3.832, 22.217], [8.633, 7.325, 23.748], [7.481, 2.072, 23.318], [3.77, 0.169, 18.439], [7.585, 2.123, 17.917], [1.173, 6.322, 14.537], [2.233, 2.079, 23.319], [4.064, 7.375, 17.878], [0.937, 3.829, 23.693], [8.955, 9.072, 21.931], [1.084, 9.259, 19.642], [5.026, 3.804, 20.036], [10.072, 7.324, 22.223], [10.068, 3.824, 22.218], [0.984, 9.068, 21.74], [7.484, 5.574, 23.32], [10.214, 0.325, 20.143], [6.559, 8.897, 19.591], [3.385, 7.331, 23.75], [0.851, 2.018, 19.624], [7.881, 8.685, 17.893], [3.187, 4.073, 16.284], [5.037, 0.431, 20.141], [6.232, 9.071, 21.736], [6.191, 7.325, 23.694], [3.82, 3.938, 18.067], [10.29, 9.259, 18.151], [6.187, 3.828, 23.692], [2.233, 5.58, 23.323], [2.182, 3.459, 19.156], [0.98, 2.073, 21.735], [7.808, 7.204, 19.847], [6.438, 5.514, 16.139], [6.231, 5.574, 21.735], [2.222, 0.543, 19.689], [0.981, 5.573, 21.738], [10.337, 3.775, 20.151], [4.914, 5.707, 14.772], [3.379, 0.33, 23.742], [8.953, 2.072, 21.928], [5.2, 9.266, 18.106], [0.942, 7.324, 23.699], [0.938, 0.329, 23.693], [7.526, 0.229, 19.601], [6.55, 5.578, 19.614], [5.163, 7.295, 19.94], [10.069, 0.323, 22.218], [2.763, 0.601, 16.847], [7.784, 0.132, 16.275], [7.14, 8.669, 15.894], [10.393, 5.366, 18.112], [4.889, 0.275, 14.921], [2.964, 4.974, 14.422], [6.922, 1.239, 13.916], [2.704, 0.206, 14.882], [8.534, 2.305, 13.155], [10.293, 7.426, 16.292], [7.809, 6.678, 15.03], [1.48, 9.043, 14.793], [8.959, 3.762, 18.273], [8.833, 3.975, 14.16], [5.609, 6.954, 13.344], [2.8, 8.749, 18.794], [9.637, 5.823, 14.362], [6.432, 8.94, 13.886], [6.295, 1.652, 16.108], [0.312, 1.621, 12.52]]}, "structure_after_r2SCAN": {"cell_angstrom": [10.5, 10.5, 29.0], "elements": "Si O O Si O O Si O O O O O O O O O O O Si Si O Si O O O O Si Si O O Si O O Si Si O Si O Si Si O O O O Si Si O O O O O O O Si Si O O O Si Si Si O O Si O O O Si O O O Si O Hf Hf O Hf O O O Hf O O Hf O O O O O O Hf Hf Hf O O O O Hf O Hf Hf O O Hf Hf O O Hf O Hf Hf O Hf O Hf O Hf O O O O O Hf O O Hf O O O Hf O O O O O O O O O O O Hf O Hf O O In O O In O In In O O O In O In O In O In O", "tags": "11011001011100100110111101100100010001010000011110010010001101101000101011122212211221222112121122221112122112222112111122112212112121122122111211111111111111111111", "positions_angstrom": [[5.017, 9.212, 10.935], [3.466, 6.594, 9.849], [6.627, 9.704, 5.393], [10.115, 0.935, 11.06], [6.944, 6.383, 11.89], [6.718, 4.893, 7.587], [4.509, 2.993, 8.3], [5.872, 2.952, 9.162], [7.6, 8.615, 7.685], [2.044, 3.219, 13.324], [3.957, 5.76, 12.535], [8.039, 6.816, 9.531], [5.556, 5.339, 5.25], [1.045, 4.351, 5.911], [4.003, 9.895, 9.897], [8.348, 3.036, 8.25], [1.243, 9.675, 5.524], [7.681, 4.459, 10.242], [0.476, 6.206, 10.862], [0.204, 8.68, 6.3], [4.14, 8.128, 11.78], [6.112, 10.075, 13.542], [2.873, 0.702, 12.908], [0.278, 7.477, 9.902], [4.457, 6.346, 7.369], [8.207, 4.97, 17.498], [3.285, 6.751, 11.465], [7.862, 9.688, 6.47], [9.864, 2.401, 6.213], [0.861, 4.775, 10.216], [4.021, 10.445, 8.41], [7.293, 3.114, 5.802], [2.915, 6.08, 5.277], [0.945, 3.181, 9.874], [3.371, 5.82, 8.432], [4.822, 3.277, 6.721], [7.117, 3.914, 8.831], [0.465, 10.25, 10.299], [1.555, 5.878, 6.166], [8.017, 5.91, 10.877], [3.652, 4.265, 8.85], [3.831, 10.454, 5.289], [1.917, 5.953, 7.747], [3.85, 1.557, 8.499], [6.113, 4.17, 6.248], [1.97, 1.935, 12.404], [8.813, 9.241, 9.781], [9.534, 5.935, 11.63], [5.584, 10.244, 12.031], [1.891, 1.73, 6.142], [5.171, 9.845, 7.428], [2.091, 2.439, 10.802], [8.015, 0.734, 6.958], [0.844, 2.901, 6.647], [1.576, 7.016, 15.351], [9.223, 9.119, 5.792], [2.683, 10.059, 7.574], [0.941, 3.118, 8.26], [10.378, 8.973, 9.463], [7.591, 8.335, 9.26], [2.395, 0.167, 6.087], [1.697, 6.725, 11.787], [5.689, 6.704, 15.915], [8.362, 2.306, 6.779], [8.623, 0.736, 11.608], [4.749, 7.971, 5.37], [0.517, 7.113, 5.909], [4.431, 6.442, 5.755], [6.218, 8.634, 10.032], [0.293, 8.938, 7.907], [10.11, 2.341, 10.245], [5.069, 9.499, 5.829], [2.904, 6.628, 16.199], [6.658, 1.371, 19.371], [9.159, -0.447, 17.868], [4.041, 8.316, 21.673], [5.159, 6.568, 21.962], [6.524, -0.435, 23.434], [3.252, 5.12, 18.553], [4.04, 4.821, 21.674], [5.156, -0.433, 21.959], [10.486, 1.199, 17.747], [7.886, 3.132, 19.574], [7.822, 8.31, 23.063], [4.041, 1.319, 21.672], [0.536, 6.533, 19.642], [9.292, 4.814, 21.674], [6.568, 1.311, 21.476], [8.966, -0.439, 23.485], [5.204, 1.259, 17.806], [9.664, 6.517, 17.979], [2.574, 8.315, 23.067], [1.515, 4.583, 19.337], [3.717, 3.068, 23.486], [6.729, 2.906, 15.958], [5.625, 4.818, 17.657], [8.966, 3.059, 23.484], [5.156, 3.069, 21.96], [8.971, 6.562, 23.491], [7.819, 1.31, 23.06], [4.074, -0.588, 18.182], [7.947, 1.367, 17.767], [1.463, 5.733, 14.288], [2.571, 1.317, 23.062], [4.35, 6.633, 17.584], [1.275, 3.067, 23.436], [9.293, 8.31, 21.673], [1.412, 8.51, 19.396], [5.369, 3.077, 19.77], [10.41, 6.562, 21.965], [10.406, 3.062, 21.96], [1.322, 8.306, 21.482], [7.821, 4.811, 23.063], [10.551, -0.415, 19.869], [6.841, 8.185, 19.348], [3.723, 6.569, 23.493], [1.203, 1.28, 19.351], [8.153, 7.924, 17.67], [3.558, 3.508, 16.094], [5.393, -0.4, 19.864], [6.57, 8.308, 21.478], [6.529, 6.562, 23.436], [4.19, 3.257, 17.852], [10.603, 8.491, 17.916], [6.525, 3.065, 23.434], [2.571, 4.817, 23.066], [2.516, 2.729, 18.871], [1.318, 1.311, 21.478], [8.141, 6.48, 19.636], [6.772, 4.79, 15.821], [6.569, 4.812, 21.478], [2.565, -0.216, 19.464], [1.319, 4.811, 21.48], [10.672, 3.02, 19.884], [5.459, 4.668, 14.286], [3.717, -0.432, 23.484], [9.29, 1.31, 21.67], [5.53, 8.491, 17.753], [1.28, 6.562, 23.441], [1.275, -0.433, 23.435], [7.87, -0.525, 19.385], [6.893, 4.869, 19.36], [5.487, 6.574, 19.692], [10.407, -0.439, 21.96], [2.984, -0.086, 16.67], [8.065, -0.565, 16.136], [7.301, 8.043, 15.74], [10.717, 4.642, 17.844], [5.04, -0.171, 14.763], [3.327, 4.455, 14.261], [7.182, 0.738, 13.93], [2.89, -0.332, 14.669], [8.666, 1.976, 13.209], [10.56, 6.732, 16.046], [8.033, 6.188, 14.829], [1.733, 8.451, 14.654], [9.274, 3.042, 17.966], [8.991, 3.587, 14.307], [5.751, 6.534, 13.445], [3.128, 8.006, 18.536], [9.909, 5.388, 14.337], [6.59, 8.52, 13.774], [6.556, 0.946, 16.026], [0.397, 1.337, 12.481]]}, "run_times": ["melt and quench of 2 cells with the learned potential PET-MAD, 64 runs (164 atoms): 2,241 to 4,167 s each on 4 vCPUs (AMD EPYC, Intel Xeon).", "r²SCAN relaxation, 127 runs (164 atoms): 98 to 1,196 s each on 16 vCPUs (AMD EPYC, Intel Xeon).", "HSE06 single point, 4 runs (164 atoms): 420 to 508 s each on 16 vCPUs (AMD EPYC)."]}